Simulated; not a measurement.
{"formula": "Tl2Cr3O12", "space_group": "Pbcn", "property": "effective masses", "method": {"name": "r²SCAN without spin–orbit coupling or phonons, as the bare bands' conductivity masses, averaged over each edge's carriers at 300 K", "program": "The DFT code and BoltzTraP2 26.3.1", "known_error": "We have no test on bands as narrow as its holes', whose masses depend strongly on the functional, and whose real carriers often hop as small polarons, while in our tests the electrons' masses of 12 semiconductors were 8% off HSE06's."}, "notes": ["A carrier's mass is the harmonic mean over directions.", "The distance to the next band is the least at one k-point, among the states within 0.1 eV of the edge.", "A density-of-states mass gives the effective density of states at 300 K, and can lie under the conductivity mass where a band isn't parabolic.", "The remaining notes are on the crystal's structure and ground state.", "The gap in r²SCAN is typically 20 to 30% too narrow, by our tests."], "caution": "Some of these results are doubtful; see the notes after them.", "values": {"electron_mass_mₑ": 2.7, "electron_masses_by_direction_mₑ": {"along c": 1.8, "along b": 1.9, "along a": 49}, "electron_density_of_states_mass_mₑ": 4.0, "effective_density_of_conduction_states_at_300_K_per_cm3": 2e+20, "conduction_bottom_at": "Γ", "distance_to_the_next_conduction_band_eV": 0.0, "hole_mass_mₑ": 7.0, "hole_masses_by_direction_mₑ": {"along b": 5.7, "along c": 6.0, "along a": 12}, "hole_density_of_states_mass_mₑ": 5.6, "effective_density_of_valence_states_at_300_K_per_cm3": 3.3e+20, "valence_top_at": "Γ", "distance_to_the_next_valence_band_eV": 0.0}, "structure": {"cell": {"a": 12.932, "b": 8.74, "c": 8.787}, "sites": [["Tl", "8d", 0.0931, 0.2472, 0.1034], ["Cr", "4c", 0, 0.6075, 0.25], ["Cr", "8d", 0.1679, 0.1168, 0.4701], ["O", "8d", 0.072, 0.2811, 0.8577], ["O", "8d", 0.0735, 0.5, 0.6431], ["O", "8d", 0.0834, 0.2218, 0.3583], ["O", "8d", 0.0996, 0.0056, 0.583], ["O", "8d", 0.2386, 0.2326, 0.5765], ["O", "8d", 0.2392, 0.0179, 0.3652]], "relaxed_in": "r²SCAN", "starting_structure": "a measured one from the Crystallography Open Database"}, "ground_state": {"method": "r²SCAN", "program": "dft", "energy_above_hull_meV_per_atom": 15, "magnetic_order": "none"}, "notes_on_the_results": {"notes": ["A check of the slopes at some points suggests that the interpolation makes the holes about 10% too heavy."]}, "run_times": {"this_property": ["r²SCAN single point with band energies, 7 runs (68 atoms, 18 k-points): from 21 s (bands at 20 k-points) to 6.4 min (bands at 160 k-points) on 16 vCPUs, summing to 18 min.", "BoltzTraP2, band interpolation and Boltzmann transport (68 atoms, 28 bands, 237 irreducible k-points): 7 s on 4 vCPUs (AMD EPYC).", "Together these used 4.9 vCPU-hours."]}}